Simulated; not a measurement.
{"formula": "CaHf15O31", "space_group": "P1", "property": "band gap", "method": {"name": "HSE06, without phonons or spin–orbit coupling, but for the values that name the coupling", "program": "dft", "known_error": "In our tests on crystals other than halides to which it gave 4 to 6 eV, HSE06 missed 14 measured band gaps by 0.4 eV on average, nearly always too narrow, and 28 edges of absorption by as much, either way."}, "notes": ["Whether the gap is direct is left open, since the calculated cell is nearly 4 copies of a smaller one, whose bands it folds together.", "The change that spin–orbit coupling makes to the gap is from HSE06 made self-consistent with it."], "structure": {"cell": {"a": 7.315, "b": 7.329, "c": 10.08, "alpha": 89.95, "beta": 89.8, "gamma": 88.29}, "sites": [["Ca", "1a", 0.001, 0.0005, 0.0015], ["Hf", "1a", 0.0046, 0.0034, 0.5029], ["Hf", "1a", 0.2135, 0.7297, 0.2317], ["Hf", "1a", 0.2194, 0.7238, 0.7353], ["Hf", "1a", 0.2451, 0.259, 0.2308], ["Hf", "1a", 0.2482, 0.2575, 0.738], ["Hf", "1a", 0.4645, 0.9795, 0.0048], ["Hf", "1a", 0.4688, 0.9739, 0.5008], ["Hf", "1a", 0.4933, 0.507, 0.4924], ["Hf", "1a", 0.4977, 0.5135, 0.0029], ["Hf", "1a", 0.7039, 0.2452, 0.7256], ["Hf", "1a", 0.7159, 0.2257, 0.2333], ["Hf", "1a", 0.7436, 0.7317, 0.7307], ["Hf", "1a", 0.7486, 0.7597, 0.233], ["Hf", "1a", 0.9639, 0.478, 0.0063], ["Hf", "1a", 0.9716, 0.4703, 0.4952], ["O", "1a", 0.0799, 0.2611, 0.8914], ["O", "1a", 0.0995, 0.2424, 0.4059], ["O", "1a", 0.2185, 0.477, 0.6013], ["O", "1a", 0.2281, 0.4875, 0.0935], ["O", "1a", 0.2331, 0.8787, 0.4065], ["O", "1a", 0.2466, 0.0006, 0.1441], ["O", "1a", 0.247, 1.0012, 0.6396], ["O", "1a", 0.2563, 0.8699, 0.8979], ["O", "1a", 0.3368, 0.4997, 0.332], ["O", "1a", 0.3542, 0.4969, 0.8299], ["O", "1a", 0.472, 0.7232, 0.6334], ["O", "1a", 0.4731, 0.7336, 0.137], ["O", "1a", 0.4762, 0.1353, 0.338], ["O", "1a", 0.4895, 0.257, 0.0986], ["O", "1a", 0.4878, 0.1397, 0.8371], ["O", "1a", 0.4926, 0.2529, 0.594], ["O", "1a", 0.5959, 0.7474, 0.4049], ["O", "1a", 0.6164, 0.7632, 0.9047], ["O", "1a", 0.7136, 0.9864, 0.1091], ["O", "1a", 0.7222, 0.9802, 0.6365], ["O", "1a", 0.7285, 0.3944, 0.8949], ["O", "1a", 0.7275, 0.384, 0.3998], ["O", "1a", 0.733, 0.5025, 0.1358], ["O", "1a", 0.7417, 0.4954, 0.6304], ["O", "1a", 0.8361, 0.999, 0.3455], ["O", "1a", 0.9658, 0.2226, 0.6389], ["O", "1a", 0.9754, 0.6582, 0.8412], ["O", "1a", 0.9762, 0.2538, 0.1487], ["O", "1a", 0.9784, 0.6364, 0.3401], ["O", "1a", 0.9869, 0.7377, 0.1091], ["O", "1a", 0.9883, 0.7494, 0.6005]], "relaxed_in": "r²SCAN", "starting_structure": "a calculated one from the Open Quantum Materials Database"}, "values": {"band_gap_eV": 5.01, "gap_type": null, "least_direct_gap_eV": null, "band_gap_with_spin_orbit_eV": 5.0}, "ground_state": {"method": "r²SCAN", "program": "dft", "energy_above_hull_meV_per_atom": 62, "band_gap_eV": 3.94, "band_gap_with_spin_orbit_eV": 3.93, "magnetic_order": "none"}, "run_times": {"this_property": ["HSE06 single point with band energies (47 atoms, 12 k-points, bands at 6 k-points): 57 s on 32 vCPUs (AMD EPYC).", "HSE06 single point (47 atoms, 8 k-points): 30 s on 16 vCPUs (AMD EPYC).", "HSE06+SOC single point (47 atoms, 8 k-points): 3.3 min on 32 vCPUs (AMD EPYC).", "Together these used 2.4 vCPU-hours."]}}